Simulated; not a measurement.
{"formula": "Ca2PdAl3", "space_group": "P6_3/mmc", "property": "surface energy and work function", "of": {"face": "(1 0 -1 0)", "termination": "Ca2Al, with 2 Al at 0.81 Å beneath it as cut"}, "method": {"name": "r²SCAN on a slab", "program": "dft", "known_error": "In our r²SCAN tests, work functions were 0.2 eV too low on average and up to 0.7 (37 faces of 16 crystals), and five elements' mean surface energies within 21% of measurement; compounds' are untested."}, "notes": ["The surface stress is rough: in our test on one face of a metal, it went from 0.8 to 1.9 N/m with the mesh and the thickness.", "The cut breaks 24.1 Ca–Al (3.20 to 3.27 Å), 8.0 Al–Al (2.85 Å), 8.0 Ca–Ca (3.40 Å) and 8.0 Ca–Pd (3.27 Å) bonds per nm², for the two new faces together.", "The slab is bare and stoichiometric. A learned potential (PET-OMat) chose its cut and starting positions, from which r²SCAN relaxed it. A reconstruction may have been missed, and no other thickness was tried."], "values": {"surface_energy_J_per_m2": 0.92, "work_function_eV": 2.95, "tensile_surface_stress_averaged_over_directions_N_per_m": 1.3, "outer_atoms_move_out_from_slab_middle_A": {"Al": -0.04, "Ca": 0.09}}, "structure": {"cell": {"a": 5.593, "c": 8.895}, "sites": [["Ca", "4f", "1/3", "2/3", 0.0589], ["Pd", "2a", 0, 0, 0], ["Al", "6h", 0.8365, 0.673, 0.25]], "relaxed_in": "r²SCAN", "starting_structure": "a calculated one from the Alexandria database", "slab": {"atoms": 36, "thickness_A": 14.5, "surface_cell": {"a": 5.59, "b": 8.9, "gamma": 90.0}}}, "ground_state": {"method": "r²SCAN", "program": "dft", "energy_above_hull_meV_per_atom": 0, "magnetic_order": "none"}, "run_times": {"this_property": ["The learned potential PET-OMat, first guess at the structure, which DFT may not use (12 atoms): 11 s on 4 vCPUs (AMD EPYC).", "The learned potential PET-OMat, screening and relaxations of candidate slabs, 3 runs (at most 112 atoms): from 54 s (1 face) to 4.0 min (12 faces) on 16 vCPUs (AMD EPYC), summing to 6.1 min.", "r²SCAN relaxation in a fixed cell, 5 runs (cell with vacuum): from 11 s (24 atoms, 49 k-points, 4 steps) to 2.0 min (48 atoms, 28 k-points, 4 steps) on 16 vCPUs, summing to 6.1 min.", "r²SCAN single point, 9 runs: from 21 s (24 atoms, 100 k-points, cell with vacuum) to 2.2 min (48 atoms, 60 k-points, cell with vacuum) on 16 vCPUs, summing to 8.7 min.", "r²SCAN single point (12 atoms, 800 k-points): 36 s on 4 vCPUs (Intel Xeon).", "Together these used 5.6 vCPU-hours.", "These runs were for 5 cuts of its faces together."]}}